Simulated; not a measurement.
{"material": "Li2PtH2", "space_group": "Immm (71)", "method": "Plane-wave PAW DFT in our DFT code, on a perfect, fully ordered crystal, which may really be disordered, or stable only at another pressure or temperature. The main method, r²SCAN, relaxed it at 0 K within its space group, and searched its primitive cell for a lower electronic or magnetic state. Its Fermi surface is in r²SCAN, PBEsol, LAK (the meta-GGA of Lebeda, Aschebrock and Kümmel), HSE06 and r²SCAN with spin–orbit coupling, all from that structure and any moments, with no further search. Spin–orbit coupling is left out unless it's named. The interpolated bands were cut into sheets at a row of energies, for a thermal mean at 295 K, and Chambers's formula was summed over the electrons' semiclassical orbits on them, without magnetic breakdown. Except in any section on phonons, the scattering isn't calculated. Every state is assumed to have either the same mean free path λ or the same relaxation time, whose size then cancels from the weak-field Hall coefficient. The Hall tensors for assumed scattering in r²SCAN, PBEsol, LAK, HSE06 and r²SCAN with spin–orbit coupling, at 295 and 0 K, and any bands' parts of them, come instead from further runs, in which our own code summed the weak-field limit of Chambers's formula over the sheets' triangles, with no orbits. Those sheets were cut at the usual accuracy.", "definitions": "The Hall tensor R is that of E = (R B) × J, and is negative for electrons. Its mean is a third of its trace. The Hall density is 1/|eR|, from that mean, and counts the carriers only for a single round pocket. ρλ is the resistivity times an equal path, and its mean is that of the mean conductivity. The Hall mobility is the size of the mean R over the mean resistivity, so in an anisotropic metal it mixes directions. It's left out where the anisotropy is extreme, or puts it above the mobility for every choice of axes. The ballistic conductance is per area of the named plane. x lies along a, y in the plane of a and b, and z at right angles to both.", "tests": "Our tests, as shares of a Hall tensor's largest component (or of 0.5e-10 m³/C, if that is more), for assumed scattering: in the main method, finer meshes and sheets moved about 4,000 metals' tensors at 0 K by a median 0.3%, about one in 100 by over 10%, and the worst by 56%. Our own sum over the triangles stands in for the orbits where the usual sheets failed, where ρλ differs over tenfold between directions, or where the tensors at 0 and 295 K lie very far apart. In PBEsol, VASP with BoltzTraP2 repeated 131 cells of up to 8 atoms within a median 2.5% for equal paths and 5% for equal times, though a tenth were over about 20% off, and the worst 73%. The finer settings moved the mean transverse magnetoresistance at 100 T nm by a median 0.3% of itself and up to 20%, where it's over 0.001%. HSE06's k-mesh is twice as coarse as the others', and neither it nor the phonons' meshes were tested.", "lab_check": "Our Hall coefficients missed their lab check, which was fixed beforehand for equal paths. In 15 nonmagnetic compounds at room temperature, two of them silicides and none an aluminide, the main method's differed from the measured ones by a median 59%, with one sign wrong, and 5 of 14 elements' signs were wrong too. For equal times the compounds' differed by 57%, with no sign wrong. With the phonons' own scattering they differed by 39%, with no sign wrong, in the 14 that gave a value. Most of the measurements are of films or were read off figures, and three doubtful ones were left out. Other studies of three of our worst misses, which we looked for only afterwards, differ from those used by up to tenfold and lie nearer to ours, so these figures may overstate our errors up to twofold.", "doubts": ["Some of these results are doubtful; see the notes after them."], "with_the_phonons'_scattering": "Its phonons weren't calculated, so its stability is unchecked too.", "Hall_coefficient_at_295_K_for_assumed_scattering_1e-10_m3_C": {"r²SCAN": {"equal_mean_free_paths": {"field along a": -8.02, "field along b": 2.87, "field along c": 0.035, "mean": -1.71}, "equal_relaxation_times": {"field along a": -0.461, "field along b": 6.26, "field along c": -0.771, "mean": 1.68}}, "PBEsol": {"equal_mean_free_paths": {"field along a": -10.9, "field along b": 5.19, "field along c": 0.885, "mean": -1.6}, "equal_relaxation_times": {"field along a": -1.44, "field along b": 6.97, "field along c": -0.59, "mean": 1.65}}, "LAK": {"equal_mean_free_paths": {"field along a": -7.38, "field along b": 2.75, "field along c": -0.011, "mean": -1.54}, "equal_relaxation_times": {"field along a": -0.076, "field along b": 6.49, "field along c": -0.761, "mean": 1.89}}, "HSE06": {"equal_mean_free_paths": {"field along a": -6.24, "field along b": 2.37, "field along c": 0.043, "mean": -1.28}, "equal_relaxation_times": {"field along a": 0.028, "field along b": 6.12, "field along c": -0.823, "mean": 1.77}}, "r²SCAN with spin–orbit coupling": {"equal_mean_free_paths": {"field along a": -10.2, "field along b": 4.49, "field along c": 0.641, "mean": -1.69}, "equal_relaxation_times": {"field along a": -0.234, "field along b": 6.29, "field along c": -0.556, "mean": 1.83}}}, "its_mean_for_equal_paths": {"sign": "All 5 methods with a value have it negative, though they share that assumption.", "range_across_methods_1e-10_m3_C": 0.43, "as_percent_of_their_mean_size": 27.0, "equal_times_give_the_opposite_sign_in": ["r²SCAN", "PBEsol", "LAK", "HSE06", "r²SCAN with spin–orbit coupling"]}, "by_band_in_r²SCAN_for_equal_paths": {"about": "The bands near the Fermi level, upwards in energy, but for those with next to no part. Two that a screw axis sticks together on a face of the zone count as one.", "bands": [{"percent_of_the_conductivity": 59.8, "part_of_the_mean_Hall_coefficient_1e-10_m3_C": 2.27}, {"percent_of_the_conductivity": 40.2, "part_of_the_mean_Hall_coefficient_1e-10_m3_C": -3.98}]}, "magnetoresistance": {"about": "The rise of the resistivity in a field, in % and to no finer than 0.001, for equal paths. It depends only on the field times the path. A mean is over fields and currents along x, y and z. These values have no lab check.", "transverse_mean": {"r²SCAN": {"100 T nm": 0.9, "1000 T nm": 26.0}, "PBEsol": {"100 T nm": 1.0, "1000 T nm": 29.0}, "LAK": {"100 T nm": 0.86, "1000 T nm": 26.0}, "HSE06": {"100 T nm": 0.83, "1000 T nm": 25.0}, "r²SCAN with spin–orbit coupling": {"100 T nm": 0.95, "1000 T nm": 28.0}}, "longitudinal_mean": {"r²SCAN": {"100 T nm": 0.88, "1000 T nm": 23.0}, "PBEsol": {"100 T nm": 1.0, "1000 T nm": 25.0}, "LAK": {"100 T nm": 0.84, "1000 T nm": 23.0}, "HSE06": {"100 T nm": 0.77, "1000 T nm": 23.0}, "r²SCAN with spin–orbit coupling": {"100 T nm": 0.98, "1000 T nm": 26.0}}, "in_r²SCAN_at_100_T_nm": {"field along x": {"current along x": 0.079, "current along y": 0.11, "current along z": 0.46}, "field along y": {"current along x": 0.18, "current along y": 0.11, "current along z": 0.65}, "field along z": {"current along x": 1.9, "current along y": 2.1, "current along z": 2.4}}}, "Fermi_surface": {"r²SCAN": {"rho_lambda_1e-16_ohm_m2": {"along a": 15.8, "along b": 23.0, "along c": 527.0, "mean": 27.7}, "mean_speed_1e5_m_s": 11.0, "ballistic_conductance_1e15_S_m2": {"(001)": 0.0615, "(100)": 0.36, "(010)": 0.268, "(110)": 0.369, "(101)": 0.345, "(011)": 0.255, "(111)": 0.36}}, "PBEsol": {"rho_lambda_1e-16_ohm_m2": {"along a": 16.2, "along b": 22.1, "along c": 359.0, "mean": 27.4}, "mean_speed_1e5_m_s": 10.2, "ballistic_conductance_1e15_S_m2": {"(001)": 0.0728, "(100)": 0.355, "(010)": 0.275, "(110)": 0.371, "(101)": 0.341, "(011)": 0.262, "(111)": 0.363}}, "LAK": {"rho_lambda_1e-16_ohm_m2": {"along a": 15.8, "along b": 24.8, "along c": 620.0, "mean": 28.5}, "mean_speed_1e5_m_s": 11.1, "ballistic_conductance_1e15_S_m2": {"(001)": 0.0561, "(100)": 0.359, "(010)": 0.253, "(110)": 0.359, "(101)": 0.344, "(011)": 0.241, "(111)": 0.351}}, "HSE06": {"rho_lambda_1e-16_ohm_m2": {"along a": 16.2, "along b": 23.3, "along c": 498.0, "mean": 28.2}, "mean_speed_1e5_m_s": 12.1, "ballistic_conductance_1e15_S_m2": {"(001)": 0.0627, "(100)": 0.354, "(010)": 0.268, "(110)": 0.361, "(101)": 0.339, "(011)": 0.256, "(111)": 0.352}}, "r²SCAN with spin–orbit coupling": {"rho_lambda_1e-16_ohm_m2": {"along a": 16.7, "along b": 23.0, "along c": 485.0, "mean": 28.5}, "mean_speed_1e5_m_s": 10.3, "ballistic_conductance_1e15_S_m2": {"(001)": 0.062, "(100)": 0.342, "(010)": 0.263, "(110)": 0.359, "(101)": 0.328, "(011)": 0.251, "(111)": 0.35}}}, "at_0_K": {"Hall_coefficient_1e-10_m3_C": {"r²SCAN": {"equal_mean_free_paths": {"field along a": -7.91, "field along b": 2.97, "field along c": 0.052, "mean": -1.63}, "equal_relaxation_times": {"field along a": -0.465, "field along b": 6.23, "field along c": -0.767, "mean": 1.67}}}, "largest_change_of_a_component_with_finer_meshes_and_sheets_in_r²SCAN": {"equal_mean_free_paths": {"1e-10_m3_C": 0.008, "percent_of_the_largest_component": 0.1}, "equal_relaxation_times": {"1e-10_m3_C": 0.022, "percent_of_the_largest_component": 0.4}}}, "second_code": {"method": "VASP 6.6.1's PBEsol bands on the same structure, interpolated by BoltzTraP2 and summed at 295 K by our own code. That interpolation converges slowly where bands cross, so its values on a coarser mesh are given too.", "no_result": "It ran out of memory."}, "copper_calculated_likewise": {"Hall_coefficient_at_295_K_1e-10_m3_C": {"with_the_phonons'_scattering": {"r²SCAN": -0.399, "PBEsol": -0.389, "RPBE": -0.477}, "equal_mean_free_paths": {"r²SCAN": -0.357, "PBEsol": -0.358, "LAK": -0.35, "HSE06": -0.375}, "equal_relaxation_times": {"r²SCAN": -0.452, "PBEsol": -0.453, "LAK": -0.444, "HSE06": -0.472}}, "transverse_magnetoresistance_at_100_T_nm_percent": {"r²SCAN": 0.027, "PBEsol": 0.027, "LAK": 0.027, "HSE06": 0.028}}, "structure_in_r²SCAN": {"conventional_cell": {"lengths_A": [3.0252, 3.2331, 10.0563], "angles_deg": [90.0, 90.0, 90.0]}, "primitive_vectors_A": [[-1.5126, 1.6165, 5.0282], [1.5126, -1.6165, 5.0282], [1.5126, 1.6165, -5.0282]], "fractional_sites": [["Li", 0.3619, 0.3619, 0.0], ["Li", 0.6381, 0.6381, 0.0], ["Pt", 0.0, 0.0, 0.0], ["H", 0.164, 0.164, 0.0], ["H", 0.836, 0.836, 0.0]]}, "notes_on_the_results": {"doubts": ["The mean Hall coefficient's sign depends on the scattering: r²SCAN's for equal paths is the opposite of that for equal times, and so may be wrong.", "In r²SCAN its ρλ differs 33-fold between directions, so a polycrystal's Hall coefficient can lie far from this mean.", "In r²SCAN, PBEsol, LAK, HSE06 and r²SCAN with spin–orbit coupling it conducts so poorly in some direction that the Hall components with the current or the Hall voltage along it, and so their mean, may be numerically unsure."]}, "run_times": ["r²SCAN relaxation of the crystal, with a search for lower electronic states, in our DFT code (5 atoms): 1,166 s on 32 vCPUs (Intel Xeon).", "r²SCAN Fermi sheets at 295 K, with their orbits in a magnetic field, in our DFT code (5 atoms): 84 s on 16 vCPUs (AMD EPYC).", "r²SCAN Fermi sheets at 0 K, with their orbits in a magnetic field, in our DFT code, 2 runs (5 atoms): 43 to 48 s each on 16 vCPUs (AMD EPYC, AMD EPYC 9755).", "PBEsol Fermi sheets at 295 K, with their orbits in a magnetic field, in our DFT code (5 atoms): 52 s on 16 vCPUs (AMD EPYC).", "LAK Fermi sheets at 295 K, with their orbits in a magnetic field, in our DFT code (5 atoms): 80 s on 16 vCPUs (AMD EPYC).", "HSE06 Fermi sheets at 295 K, with their orbits in a magnetic field, in our DFT code (5 atoms): 409 s on 16 vCPUs (Intel Xeon).", "r²SCAN with spin–orbit coupling Fermi sheets at 295 K, with their orbits in a magnetic field, in our DFT code (5 atoms): 144 s on 16 vCPUs (AMD EPYC).", "r²SCAN Fermi sheets at 295 K, for the sum over their triangles, in our DFT code (5 atoms): 107 s on 16 vCPUs (Intel Xeon).", "PBEsol Fermi sheets at 295 K, for the sum over their triangles, in our DFT code (5 atoms): 52 s on 16 vCPUs (AMD EPYC).", "LAK Fermi sheets at 295 K, for the sum over their triangles, in our DFT code (5 atoms): 362 s on 16 vCPUs (Intel Xeon).", "HSE06 Fermi sheets at 295 K, for the sum over their triangles, in our DFT code (5 atoms): 588 s on 16 vCPUs (Intel Xeon).", "r²SCAN with spin–orbit coupling Fermi sheets at 295 K, for the sum over their triangles, in our DFT code (5 atoms): 282 s on 16 vCPUs (AMD EPYC).", "r²SCAN Fermi sheets at 0 K, for the sum over their triangles, in our DFT code (5 atoms): 49 s on 16 vCPUs (AMD EPYC)."]}